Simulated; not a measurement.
{"formula": "Ag2Cu3F8", "space_group": "C2/m", "property": "electronic permittivity and Born charges", "method": {"name": "HSE06 perturbation theory, with the ions held, on the structure from r²SCAN, in its magnetic order", "program": "dft", "known_error": "In our tests of HSE06 on 15 magnetic insulators, beside four in which it gave no value or didn't finish, the electronic permittivity was typically 6% from the measured one, and no crystal's mean error was much over 10%, except in two compounds of Eu, whose values were 20 and 51% too high."}, "notes": ["The indices and the reflectance, at normal incidence, hold well below the gap and above the vibrations, and the polarisability is by Clausius and Mossotti's relation. A single permittivity is a mean over directions, and the single index and the reflectance follow from the mean electronic permittivity. The principal indices are listed lowest first, and the birefringence is their spread.", "Tensors have x along a and y in the plane of a and b, and a Born tensor is that of the atom at its site's listed position, with a row for each direction of the field. An element's sites are numbered in the structure's order.", "The structure's stability wasn't tested in HSE06.", "The remaining notes are on the crystal's structure and ground state.", "r²SCAN can choose the wrong magnetic order, or give one to a crystal that really has none."], "caution": "Some of these results are doubtful; see the notes after them.", "values": {"electronic_permittivity": 2.55, "refractive_index": 1.6, "principal_refractive_indices": [1.547, 1.592, 1.647], "birefringence": 0.1, "reflectance_below_the_gap": 0.053, "electronic_polarisability_Å3_per_formula_unit": 14.5, "electronic_permittivity_tensor": [[2.49, 0, 0.07], [0, 2.71, 0], [0.07, 0, 2.44]], "born_charges_e": [{"site": "Ag", "mean": 1.35, "tensor": [[1.54, 0, -0.04], [0, 1.25, 0], [-0.05, 0, 1.27]]}, {"site": "Cu1", "mean": 1.93, "tensor": [[1.88, 0, 0.57], [0, 2.08, 0], [0.3, 0, 1.85]]}, {"site": "Cu2", "mean": 2.14, "tensor": [[1.66, 0, -0.12], [0, 2.62, 0], [0, 0, 2.13]]}, {"site": "F1", "mean": -1.12, "tensor": [[-0.9, 0, -0.15], [0, -1.25, 0], [-0.24, 0, -1.21]]}, {"site": "F2", "mean": -1.07, "tensor": [[-0.86, 0, -0.33], [0, -1.34, 0], [-0.31, 0, -1.02]]}, {"site": "F3", "mean": -1.13, "tensor": [[-1.18, -0.28, 0.18], [-0.26, -1.15, -0.2], [0.23, -0.15, -1.05]]}]}, "structure": {"cell": {"a": 10.595, "b": 5.865, "c": 5.762, "beta": 95.92}, "sites": [["Ag", "4i", 0.2774, 0, 0.9935], ["Cu", "2a", 0, 0, 0], ["Cu", "4h", 0, 0.2513, 0.5], ["F", "4i", 0.1025, 0, 0.6411], ["F", "4i", 0.3963, 0, 0.371], ["F", "8j", 0.0987, 0.2246, 0.1708]], "relaxed_in": "r²SCAN", "starting_structure": "a calculated one from the Alexandria database"}, "ground_state": {"method": "r²SCAN", "program": "dft", "energy_above_hull_meV_per_atom": 66, "magnetic_order": "ferromagnetic", "kind_of_order_is_decided_in_this_method": false}, "notes_on_the_results": {"notes": ["Where the gap without exact exchange is narrow or closed, as it is here, HSE06's electronic permittivity can be far off.", "The remaining notes are on the crystal's structure and ground state.", "The magnetic order is undecided, since the lowest states are too close to rank with confidence.", "The gap depends on the order: in r²SCAN and on the same k-points, another state, with opposed spins and no net moment, has a gap that is 0.10 eV wider.", "Without a U, the gap in r²SCAN of a compound with moments on an open d shell can be several times too narrow."]}, "run_times": {"this_property": ["HSE06 single point (13 atoms, 48 k-points, spin-polarised): 71 s on 16 vCPUs (Intel Xeon).", "HSE06 DFPT permittivity and Born charges with their ground state (13 atoms, 48 k-points, further k-points of its own for the field's response, spin-polarised): 4.9 min on 32 vCPUs (Intel Xeon).", "Together these used 2.9 vCPU-hours."]}}